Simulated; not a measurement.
{"formula": "Sr8Bi5Se", "space_group": "I-4", "property": "plasma frequency and Fermi velocity", "method": {"name": "r²SCAN+rVV10", "program": "The DFT code and BoltzTraP2 26.3.1", "known_error": "In our tests on 28 metals, its plasma frequencies missed the measured ones by 13% in the median and were mostly too high, most of all in the magnets Fe and FeSn, at 1.7 and 2.6 times the measured."}, "notes": ["BoltzTraP2 interpolated the bands from 186 irreducible k-points. The sums over the Fermi surface are at 300 K, without spin–orbit coupling. The plasma frequency is Drude's, unscreened. All electrons are taken to have one mean free path λ, which isn't calculated. Correlations that make electrons heavier are left out."], "caution": "The crystal's structure or ground state is in some doubt; see the notes after the results.", "values": {"plasma_frequency_eV": 1.44, "rms_fermi_velocity_1e5_m_per_s": 2.34, "resistivity_times_mean_free_path_1e-16_ohm_m2": 60.4, "lowest_plasma_frequency_eV": 1.44, "highest_plasma_frequency_eV": 1.45, "resistivity_times_mean_free_path_along_best_axis_1e-16_ohm_m2": 59.3, "resistivity_times_mean_free_path_along_worst_axis_1e-16_ohm_m2": 62.9}, "structure": {"cell": {"a": 9.967, "c": 10.075}, "sites": [["Sr", "8g", 0.0674, 0.1875, 0.2994], ["Sr", "8g", 0.0755, 0.3232, 0.9442], ["Bi", "2a", 0, 0, 0], ["Bi", "8g", 0.1261, 0.2511, 0.6221], ["Se", "2c", 0, 0.5, 0.25]], "relaxed_in": "r²SCAN+rVV10", "starting_structure": "a calculated one from the Alexandria database"}, "ground_state": {"method": "r²SCAN+rVV10", "program": "dft", "energy_above_hull_meV_per_atom": 24, "magnetic_order": "none"}, "notes_on_the_results": {"notes": ["The plasma frequency is 1.44 eV in the ab plane and 1.45 along c, with a root mean square of 1.44. On their own k-mesh, these sums have 0.52 states per eV and atom at the Fermi level.", "The resistivity times λ is 59.3 × 10⁻¹⁶ Ω m² in the ab plane and 62.9 along c, with a harmonic mean of 60.4.", "The remaining notes are on the crystal's structure and ground state.", "The ground state's Fermi level lies about 0.4 eV below a gap of about 1.2 eV, with 1 hole between them for every 14 atoms.", "Spin–orbit coupling takes the ground state's density of states at the Fermi level from 0.51 to 0.33 per eV per atom. So large a change may come from a sharp peak, and is then unreliable."]}, "run_times": {"this_property": ["r²SCAN+rVV10 single point with band energies, 5 runs (14 atoms, 96 k-points): from 15 s (bands at 32 k-points) to 77 s (bands at 320 k-points) on 16 vCPUs (AMD EPYC), summing to 4.0 min.", "BoltzTraP2, band interpolation and Boltzmann transport, 3 runs (14 atoms, 5 bands): from 2 s (32 irreducible k-points) to 2 s (186 irreducible k-points) on 4 vCPUs (Intel Xeon), summing to 6 s.", "Together these used 65 vCPU-minutes."]}}